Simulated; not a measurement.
{"formula": "TiNbGaC", "space_group": "P-6m2", "property": "surface energy and work function", "of": {"face": "(0 0 0 1)", "terminations": ["Ga, with Ti at 2.17 Å beneath it as cut", "Ti, with C at 1.12 Å beneath it as cut"]}, "method": {"name": "r²SCAN on a slab", "program": "dft", "known_error": "In our r²SCAN tests, work functions were 0.2 eV too low on average and up to 0.7 (37 faces of 16 crystals), and five elements' mean surface energies within 21% of measurement; compounds' are untested."}, "notes": ["The surface stress is rough: in our test on one face of a metal, it went from 0.8 to 1.9 N/m with the mesh and the thickness.", "The cut breaks 36.4 Ti–Ga (2.81 Å) bonds per nm², for the two new faces together.", "The slab's two sides differ, so its energy and stress are their means, and any pair of numbers is in the order of the terminations.", "The slab is bare and stoichiometric. A learned potential (PET-OMat) chose its cut and starting positions, from which r²SCAN relaxed it, with its middle held. A reconstruction may have been missed, and no other thickness was tried."], "structure": {"cell": {"a": 3.084, "c": 13.545}, "sites": [["Ti", "2g", 0, 0, 0.34], ["Nb", "2h", "1/3", "2/3", 0.1626], ["Ga", "1a", 0, 0, 0], ["Ga", "1d", "1/3", "2/3", 0.5], ["C", "2i", "2/3", "1/3", 0.2574]], "relaxed_in": "r²SCAN", "starting_structure": "a calculated one from the Open Quantum Materials Database", "slab": {"atoms": 8, "thickness_A": 13.5, "surface_cell": {"a": 3.08, "b": 3.08, "gamma": 120.0}}}, "values": {"mean_surface_energy_J_per_m2": 2.31, "work_function_eV": [4.27, 4.53], "mean_tensile_surface_stress_averaged_over_directions_N_per_m": 1.5, "outer_atoms_move_out_from_slab_middle_A": [{"Ga": -0.02}, {"Ti": -0.03}]}, "ground_state": {"method": "r²SCAN", "program": "dft", "energy_above_hull_meV_per_atom": 0, "magnetic_order": "none"}, "run_times": {"this_property": ["The learned potential PET-OMat, first guess at the structure, which DFT may not use (8 atoms): 7 s on 4 vCPUs (Intel Xeon).", "The learned potential PET-OMat, screening and relaxations of candidate slabs, 3 runs (at most 112 atoms): from 71 s (1 face) to 3.0 min (13 faces) on 16 vCPUs, summing to 5.5 min.", "r²SCAN relaxation in a fixed cell (8 atoms, 144 k-points, cell with vacuum, 4 steps): 14 s on 4 vCPUs (AMD EPYC).", "r²SCAN relaxation in a fixed cell, 3 runs (cell with vacuum): from 50 s (32 atoms, 36 k-points, 5 steps) to 2.3 min (64 atoms, 18 k-points, 6 steps) on 16 vCPUs (AMD EPYC), summing to 4.7 min.", "r²SCAN single point, 4 runs (8 atoms): from 15 s (324 k-points, cell with vacuum) to 1.9 min (1,800 k-points) on 4 vCPUs (AMD EPYC), summing to 3.8 min.", "r²SCAN single point, 4 runs: from 44 s (32 atoms, 72 k-points, cell with vacuum) to 3.9 min (64 atoms, 36 k-points, cell with vacuum) on 16 vCPUs, summing to 6.5 min.", "Together these used 4.7 vCPU-hours.", "These runs were for 4 cuts of its faces together."]}}